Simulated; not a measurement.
{"property": "binding of a point defect to a dislocation", "host": "BAs", "host_structure": "zinc-blende", "dislocation": "30° Shockley partial", "burgers_vector": "1/6⟨112⟩, 1.95 Å long", "line": "⟨110⟩", "glide_plane": "{111}", "core": "As core", "form": "glide set, with its core atoms paired along the line", "defect": "Sb in place of As", "series": ["Substitutes for As, and its vacancy, at the 30° Shockley partial (As core) in BAs, by defect", "Sb in place of As at the dislocations of BAs, by dislocation"], "definition": "The defect's energy in the perfect crystal less that at its best place found at the core, each over the same cell without it, so that a positive value means attraction. The defect is defined by the atoms added and removed, and may take any shape. The main value has the Fermi level at the middle of each method's own gap, and on each side the charge that HSE06 makes stable there, among those found. The cores' own bands keep their filling.", "cell": "A periodic cell of 576 atoms, 13.5 Å long along the line, has two straight dislocations of opposite sign, joined by a ribbon of intrinsic stacking fault. Each lies 16 Å from the nearest other, and the cell was strained to cancel its mean stress, except along the line. The two cores are chemically unlike, and can carry opposite charges, which shifts each one's electrostatic potential. One dislocation takes the defect.", "method": "Plane-wave PAW DFT in our DFT code, at 0 K, with no vibrations or spin–orbit coupling. Every run has a cutoff of 330 eV (the middle of its fade, and below the program's default for many elements), with our DFT code's larger frozen core for As, and Gaussian smearing of 0.01 eV. r²SCAN relaxed the structures, at its own lattice. The values in HSE06 and a dielectric-dependent r²SCAN hybrid (10.7% exact exchange, which is 1/ε∞ in r²SCAN) are single points on those. Each supercell's energy follows our DFT code's search for lower electronic states, magnetic ones included. The reference is a perfect supercell of 576 atoms with the same length along the line. Forces are under 0.02 eV/Å, at the k-point (¼, ¼, ¼). Charged cells have Kumagai and Oba's correction, with r²SCAN's static permittivity (a mean of 9.4), and the two cells are aligned by the potential at the atoms farthest from the cores. A charge counts only where our own test finds its carriers bound to the defect, and not spread through the cell or along a core. A carrier that only a hybrid's own relaxation would trap is missed.", "search": "At the core the learned potential PET-MAD made 62 relaxations, from unlike sites and from random leaps. At each charge of the main search another learned potential relaxed 40 starts. DFT relaxed 24 structures: the lowest of those and some sites picked for their strain or bonding, and at other charges its own lowest and some with a bond opened. The perfect crystal was searched likewise, with 3 in DFT.", "known_errors": "This kind of calculation missed its small check against measurements. In Si, r²SCAN binds neutral O 44% and neutral B 90% more strongly than measured, and neutral Au 53% more weakly, though measurements average over sites. A weaker check of sites, mostly against images of nitride alloys, passed with 9 of 10: in eight cases in GaN, AlN and diamond (four from one experiment) r²SCAN puts the solute on the observed side of the core, as its size alone would, and in GaN it picks the dislocation that gathers more Al, but not the one that gathers more Mg. Binding energies in other hosts, and the charge levels, are unchecked. In 15 repeats, a cell with 1.8 times the atoms changed r²SCAN's binding by 0.025 eV (3%) on average, and by up to 0.08 eV (20%) for a charged dopant in GaAs. In 5, a longer line changed it by 0.016 eV (1%) on average. In 29 random cases, two searches from different seeds, one twice as wide and neither with exchanges of atoms, gave main values within 0.05 eV in 25. For a vacancy and an interstitial in SiC they differed by 0.6 and 0.7 eV (19 and 66%). In 6 cases the energy at some charge differed by over 0.1 eV, so the other charges and the levels are less sure. On 67 bindings in 14 semiconductors, r²SCAN in VASP differed by 0.024 eV (2%) on average, and at most by 0.18 eV (43%), for Cu in InP. That leaves out five in which VASP ended in another spin state, and those in which it gave no value. In 58 tests of r²SCAN, PBEsol and RPBE on small cells, these settings gave forces within 0.5% of those at 600 eV with the default cores.", "doubts": ["Some of these results are doubtful; see the notes after them."], "charge": {"at_the_core": 0, "in_the_perfect_crystal": 0}, "binding_energy_eV": {"r²SCAN": 0.36, "HSE06": 0.36, "dielectric-dependent r²SCAN hybrid": 0.36}, "by_charge": {"+2": {"r²SCAN at the core": "leaves holes in a band", "r²SCAN in the perfect crystal": "leaves holes in a band"}, "0": {"r²SCAN at the core": "4 B at 2.22–2.27 Å, 0.0 μB", "r²SCAN in the perfect crystal": "4 B at 2.20 Å, 0.0 μB", "binding_eV": {"r²SCAN": 0.36, "HSE06": 0.36}}, "−1": {"r²SCAN at the core": "3 B at 2.17–2.18 Å, 1.0 μB, but not stable while the clean core is neutral, so the core itself may hold these carriers", "r²SCAN in the perfect crystal": "not calculated"}, "−2": {"r²SCAN at the core": "4 B at 2.22–2.27 Å, 0.0 μB, but not stable while the clean core is neutral, so the core itself may hold these carriers", "r²SCAN in the perfect crystal": "leaves electrons in a band"}}, "charge_levels": {"about": "Transitions between the charges that count, in eV above the perfect crystal's valence edge, so with no shallow, hydrogen-like ones. HSE06 has only the charges that r²SCAN makes stable, or nearly so, in or near its gap, at the core or in the crystal. The core's are given only within the window in which the clean core stays neutral, as judged by the clean array's bands and by opening a bond to trap two carriers.", "r²SCAN": {"crystal's_gap": 1.4, "in_the_perfect_crystal": "none found", "window": [0.11, 0.7], "at_the_core": "none found", "binding_eV_with_the_Fermi_level_at_the_window's_ends": [0.36, 0.36]}, "HSE06": {"crystal's_gap": 1.84, "in_the_perfect_crystal": "none found", "window": [0.12, 1.16], "at_the_core": "none found", "binding_eV_with_the_Fermi_level_at_the_window's_ends": [0.36, 0.36]}}, "by_place": {"about": "r²SCAN's binding at each unlike place that it relaxed, with the charge 0 there and in the perfect crystal.", "columns": ["x from the core's middle (Å)", "y", "the clean site's volume (% over the crystal's)", "nearest atoms", "binding (eV)"], "rows": [[-1.6, 2.1, 6.6, "4 B at 2.22–2.27 Å", 0.36], [-1.6, 2.1, 5.8, "4 B at 2.21–2.27 Å", 0.33], [1.5, 2.1, 4.8, "4 B at 2.17–2.29 Å", 0.25], [-0.1, -0.8, 12.2, "3 B at 2.15–2.19 Å", 0.1], [0.0, -0.8, 12.8, "3 B at 2.15–2.19 Å", 0.08], [-9.4, 7.7, 0.0, "4 B at 2.20 Å", 0.0, "between the dislocations"], [0.9, -3.6, -4.6, "4 B at 2.15–2.21 Å", -0.3]]}, "structures_in_r²SCAN": {"about": "Of the main states. Atoms are given in Å from the guest, with z along the line, and at the core y normal to {111}. The crystal's nearest neighbours are 2.07 Å apart. A Löwdin charge depends on its basis, and suits only a comparison of the two places.", "clean_core": {"period_ang": 6.77, "in_6.77_ang_of_line": {"rings_of_3_4_5_or_7_atoms": {"5": 3}, "atoms_without_their_four_usual_neighbours": {"As bonded to 1 As and 3 B": 2}}, "shortest_and_longest_bonds_ang": {"B–As": [2.01, 2.19], "As–As": [2.6, 2.6]}, "least_and_greatest_bond_angle_deg": [93, 125]}, "at_the_core": {"ang_from_the_core's_middle": 2.6, "side": "away from the extra half-plane (stretched)", "clean_site's_Voronoi_volume_percent_over_the_crystal's": 6.6, "clean_site's_neighbours": {"B": 4}, "nearest_atoms": "4 B at 2.22–2.27 Å", "ang_off_its_site": 0.02, "host_atoms_that_moved_over_0.3_bonds": 0, "Lowdin_charge_e": 0.87, "moment_added_to_the_cell_muB": 0.0, "atoms": ["Sb 0.00 0.00 0.00", "B -1.07 0.76 1.78", "B -1.08 0.77 -1.78", "B -0.24 -2.19 -0.39", "B 2.13 0.68 0.36", "As -1.24 -2.81 1.33", "As 3.11 -0.02 -1.27", "As -0.06 0.02 -3.40", "As -0.99 2.83 -1.63", "As -0.05 0.02 3.42", "As -3.04 0.05 1.63", "As 2.03 2.77 0.30", "As -0.99 2.83 1.78", "As 1.53 -2.99 -1.04", "As -3.05 0.05 -1.78", "B 1.99 0.65 -3.05", "B -0.34 -2.05 3.08", "As -1.36 -2.79 -2.05"]}, "in_the_perfect_crystal": {"nearest_atoms": "4 B at 2.20 Å", "ang_off_its_site": 0.0, "host_atoms_that_moved_over_0.3_bonds": 0, "Lowdin_charge_e": 0.91, "moment_added_to_the_cell_muB": 0.0, "relaxation_volume_from_the_cell's_pressure_ang3": 8.2, "atoms": ["Sb 0.00 0.00 0.00", "B -1.04 0.73 -1.79", "B -1.04 0.73 1.79", "B 2.08 0.73 0.00", "B 0.00 -2.20 0.00", "As -0.01 0.00 -3.41", "As -0.01 0.00 3.41", "As 2.96 0.00 -1.70", "As 2.96 0.00 1.70", "As -0.99 2.79 1.71", "As 0.98 -2.80 1.70", "As 1.98 2.79 0.00", "As -0.99 2.79 -1.71", "As 0.98 -2.80 -1.70", "As -2.96 0.00 -1.71", "As -1.97 -2.79 0.00", "As -2.96 0.00 1.71"]}}, "notes_on_the_results": {"doubts": ["In r²SCAN the clean cell would itself take up charge at that Fermi level, so the neutral line isn't the true reference there."]}, "run_times": ["r²SCAN relaxation of the host alone in the dipole's cell, with a search for lower electronic states, in our DFT code (576 atoms): 33 s on one H100.", "a search of a defect's sites and shapes, with the learned potential PET-MAD, 2 runs (576 atoms): 294 to 306 s each on 16 vCPUs (AMD EPYC 9755).", "r²SCAN relaxation of the defect in the dipole's cell, with a search for lower electronic states, in our DFT code, 24 runs (576 atoms): 21 to 72 s each on one H100.", "relaxations with a learned potential, and not DFT, 7 runs (576 atoms): 5 to 10 s each on one shared H100.", "r²SCAN relaxation of the host after the guest has left, in the dipole's cell, with a search for lower electronic states, in our DFT code, 2 runs (576 atoms): 23 to 32 s each on one H100.", "HSE06 single point of the defect in the dipole's cell, with a search for lower electronic states, in our DFT code, 2 runs (576 atoms): 35 to 36 s each on one H100.", "HSE06 single point of the host alone in the dipole's cell, with a search for lower electronic states, in our DFT code (576 atoms): 39 s on one H100.", "r²SCAN relaxation of carriers that the clean core traps, in the dipole's cell, with a search for lower electronic states, in our DFT code, 2 runs (576 atoms): 25 to 28 s each on one H100.", "HSE06 single point of carriers that the clean core traps, in the dipole's cell, with a search for lower electronic states, in our DFT code (576 atoms): 38 s on one H100.", "dielectric-dependent r²SCAN hybrid single point of the defect in the dipole's cell, with a search for lower electronic states, in our DFT code (576 atoms): 46 s on one H100.", "dielectric-dependent r²SCAN hybrid single point of the host alone in the dipole's cell, with a search for lower electronic states, in our DFT code (576 atoms): 48 s on one H100.", "r²SCAN relaxation of the host alone in the perfect supercell, with a search for lower electronic states, in our DFT code (576 atoms): 20 s on one H100.", "r²SCAN relaxation of the defect in the perfect supercell, with a search for lower electronic states, in our DFT code, 3 runs (576 atoms): 23 to 25 s each on one H100.", "HSE06 single point of the defect in the perfect supercell, with a search for lower electronic states, in our DFT code (576 atoms): 37 s on one H100.", "HSE06 single point of the host alone in the perfect supercell, with a search for lower electronic states, in our DFT code (576 atoms): 38 s on one H100.", "dielectric-dependent r²SCAN hybrid single point of the defect in the perfect supercell, with a search for lower electronic states, in our DFT code (576 atoms): 46 s on one H100.", "dielectric-dependent r²SCAN hybrid single point of the host alone in the perfect supercell, with a search for lower electronic states, in our DFT code (576 atoms): 47 s on one H100."]}